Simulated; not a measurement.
{"formula": "La2NiPt3Ga4", "space_group": "P-4m2", "property": "Bader charges", "method": {"name": "r²SCAN, with Bader's analysis of the density", "program": "our DFT code", "known_error": "In our tests on over 100 crystals, our DFT code's and VASP's mean charges of an element differed by 0.01 e in the median, and by about 0.3 e at most, in perchlorates, where our DFT code's match a calculation with all the electrons."}, "notes": ["Sites are numbered by element in the order of the structure's list, and are given only where an element's atoms differ by 0.05 e or more.", "A Bader charge is not an oxidation state: in a salt it's usually smaller, and in an alloy it also counts how the atoms share the space.", "Our own script averages the atoms' charges, and gives any maximum of the density on a bond between two like atoms of a non-metal or metalloid to those atoms.", "Electrons between the atoms, as in an electride, count as an atom's unless the density has a maximum there.", "The values leave out spin–orbit coupling."], "values": {"mean_charges_e": {"La": 1.65, "Ni": -0.36, "Pt": -1.44, "Ga": 0.34}, "charges_of_unlike_sites_e": {"Pt1": -1.26, "Pt2": -1.52, "Ga1": 0.41, "Ga2": 0.42, "Ga3": 0.26}, "mean_basin_volumes_Å3": {"La": 21.2, "Ni": 15.9, "Pt": 24.8, "Ga": 14.6}}, "structure": {"cell": {"a": 4.349, "c": 10.108}, "sites": [["La", "2g", 0, 0.5, 0.2474], ["Ni", "1a", 0, 0, 0], ["Pt", "1b", 0.5, 0.5, 0], ["Pt", "2g", 0, 0.5, 0.6332], ["Ga", "1c", 0.5, 0.5, 0.5], ["Ga", "1d", 0, 0, 0.5], ["Ga", "2g", 0, 0.5, 0.8812]], "relaxed_in": "r²SCAN", "starting_structure": "a calculated one from the Alexandria database"}, "ground_state": {"method": "r²SCAN", "program": "our DFT code", "energy_above_hull_meV_per_atom": 12, "magnetic_order": "none"}, "run_times": {"this_property": ["Our DFT code, r²SCAN single point with Bader charges (10 atoms, 486 k-points): 50 s on 4 vCPUs (AMD EPYC)."]}}